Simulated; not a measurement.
{"formula": "EuRu2As2", "space_group": "I4/mmm", "property": "phonon spectrum", "method": {"name": "harmonic phonons by finite displacements in r²SCAN", "program": "The DFT code for the forces and phonopy 4.13 for the interpolation, with our own scripts for the force constants and sums", "known_error": "In our tests on crystals that r²SCAN makes magnetic metals, the highest optical frequency at Γ, without any longitudinal shift, was typically 4% from the measured one and at worst 19% (12 crystals), but it gave a stable ferromagnet (hcp Co) a large imaginary mode in two programs."}, "notes": ["The force constants are from frozen waves at 10 distinct wavevectors, on a superlattice that is at least 11 Å across.", "The electrons are smeared by 0.15 eV, which weakens any anomaly that comes from the Fermi surface.", "The sums over the modes are given whether or not the crystal survives to each temperature, and leave out anharmonicity, thermal expansion, the electrons' part and the spins' part.", "The k-points can move a metal's low modes far: in our tests a denser mesh raised one by half in one metal, and made a large imaginary one real in another.", "An instability that the Fermi surface causes between the calculated wavevectors could be missed, as could a weak one to a uniform strain.", "The Debye temperature is that of a Debye spectrum with the same mean frequency, and can lie far from the usual one, which rests on the sound waves.", "The dispersion's lines are in the reciprocal axes of the conventional cell, and run from Γ up to the wave that doubles the primitive cell. A point with * is interpolated, which is least sure for the lowest branches, and can make a real mode imaginary.", "Wavevectors q are in the reciprocal axes of the conventional cell.", "The remaining notes are on the crystal's structure and ground state.", "r²SCAN puts Eu's filled 4f levels too high, which narrows the gap of a compound of divalent Eu or closes it, and its volume can be 5% too small.", "r²SCAN can choose the wrong magnetic order in a metal."], "structure": {"cell": {"a": 4.172, "c": 10.804}, "sites": [["Eu", "2a", 0, 0, 0], ["Ru", "4d", 0, 0.5, 0.25], ["As", "4e", 0, 0, 0.3627]], "relaxed_in": "r²SCAN", "starting_structure": "a calculated one from the Materials Project"}, "values": {"has_imaginary_modes": false, "highest_frequency_cm-1": 284, "optical_frequencies_at_gamma_cm-1": [83, 83, 101, 148, 149, 149, 238, 239, 250, 250, 278, 278], "frequencies_at_zone_boundary_cm-1": {"q = (0, 0, 1)": [47, 47, 60, 70, 70, 91, 147, 147, 155, 220, 241, 241, 262, 279, 279], "q = (1/2, 0, 1/2)": [65, 72, 79, 84, 102, 119, 121, 177, 184, 238, 243, 253, 261, 264, 266], "q = (1/2, 1/2, 0)": [68, 77, 82, 83, 86, 132, 151, 174, 174, 241, 241, 245, 249, 265, 280]}, "dispersion_cm-1": {"(ζ, 0, 0)": {"ζ = 0": [0, 0, 0, 83, 83, 101, 148, 149, 149, 238, 239, 250, 250, 278, 278], "ζ = 1/4*": [48, 54, 78, 88, 92, 92, 142, 153, 171, 236, 236, 255, 259, 271, 271], "ζ = 1/2": [61, 72, 82, 87, 102, 120, 120, 177, 186, 240, 241, 254, 261, 264, 265], "ζ = 3/4*": [41, 72, 75, 78, 91, 100, 140, 156, 171, 218, 248, 250, 252, 273, 278], "ζ = 1": [47, 47, 60, 70, 70, 91, 147, 147, 155, 220, 241, 241, 262, 279, 279]}, "(ζ, ζ, 0)": {"ζ = 0": [0, 0, 0, 83, 83, 101, 148, 149, 149, 238, 239, 250, 250, 278, 278], "ζ = 1/8*": [33, 37, 64, 82, 93, 95, 147, 150, 158, 236, 237, 251, 257, 272, 277], "ζ = 1/4": [57, 66, 78, 82, 87, 126, 148, 150, 177, 235, 238, 251, 256, 270, 274], "ζ = 3/8*": [70, 71, 82, 82, 84, 139, 146, 164, 182, 238, 243, 246, 247, 268, 278], "ζ = 1/2": [68, 77, 82, 83, 86, 132, 151, 174, 174, 241, 241, 245, 249, 265, 280]}, "(0, 0, ζ)": {"ζ = 0": [0, 0, 0, 83, 83, 101, 148, 149, 149, 238, 239, 250, 250, 278, 278], "ζ = 1/4*": [17, 17, 19, 82, 82, 100, 149, 149, 149, 231, 247, 249, 249, 278, 278], "ζ = 1/2": [31, 31, 38, 78, 78, 97, 148, 148, 151, 225, 246, 246, 255, 278, 278], "ζ = 3/4*": [42, 42, 54, 73, 73, 94, 148, 148, 153, 222, 242, 242, 260, 279, 279], "ζ = 1": [47, 47, 60, 70, 70, 91, 147, 147, 155, 220, 241, 241, 262, 279, 279]}}, "density_of_states": {"bin_width_cm-1": 20, "percent_of_modes": [0, 1, 4, 14, 14, 3, 5, 9, 7, 2, 1, 6, 19, 13, 1]}, "mean_frequency_cm-1": 166, "mean_frequency_by_element_cm-1": {"Eu": 80, "Ru": 177, "As": 197}, "debye_temperature_of_the_mean_frequency_K": 318, "widest_gap_cm-1": 29, "branch_groups": [{"branches": 9, "range_cm-1": [0, 188], "kinetic_energy_percent": {"Ru": 40, "Eu": 33, "As": 26}}, {"branches": 6, "range_cm-1": [217, 284], "kinetic_energy_percent": {"As": 60, "Ru": 39}}], "zero_point_energy_meV_per_atom": 30.8, "vibrational_free_energy_meV_per_atom": {"50 K": 30, "100 K": 26, "200 K": 5, "298 K": -26, "600 K": -164, "1000 K": -407}, "vibrational_entropy_J_per_K_mol_atoms": {"50 K": 4.4, "100 K": 12.5, "200 K": 25.8, "298 K": 34.9, "600 K": 51.7, "1000 K": 64.3}, "isochoric_heat_capacity_J_per_K_mol_atoms": {"50 K": 8.0, "100 K": 15.8, "200 K": 21.8, "298 K": 23.4, "600 K": 24.5, "1000 K": 24.8}, "isochoric_specific_heat_at_298_K_J_per_g_K": 0.232, "mean_on_site_force_constant_N_per_m": {"Eu": 60, "Ru": 222, "As": 194}, "rms_displacement_along_one_axis_at_298_K_Å": {"Eu": 0.095, "Ru": 0.08, "As": 0.081}, "rms_displacement_along_one_axis_at_0_K_Å": {"Eu": 0.038, "Ru": 0.036, "As": 0.038}, "rms_displacement_by_axis_at_298_K_Å": {"Eu": {"c": 0.092, "perpendicular to c": 0.097}, "Ru": {"c": 0.107, "perpendicular to c": 0.062}, "As": {"c": 0.091, "perpendicular to c": 0.075}}}, "ground_state": {"method": "r²SCAN", "program": "dft", "energy_above_hull_meV_per_atom": 0, "magnetic_order": "ferromagnetic"}, "notes_on_the_results": {"notes": ["The zone's boundary is listed only where a wave doubles the cell. The softest mode there has 56% of its kinetic energy on Ru and 44% on As, and moves the atoms mostly perpendicular to c.", "The forces are those of its calculated ferromagnetic order at 0 K."]}, "run_times": {"this_property": ["r²SCAN single point (5 atoms, 1,152 k-points, spin-polarised): 40 s on 4 vCPUs (Intel Xeon).", "r²SCAN single point, 35 runs (spin-polarised): from 62 s (5 atoms, 1,152 k-points) to 8.0 min (20 atoms, 288 k-points) on 16 vCPUs, summing to 2.2 h.", "phonopy, phonon spectrum and thermal properties from given force constants (5 atoms): 2 s on 4 vCPUs (AMD EPYC).", "phonopy, phonon density of states from given force constants (5 atoms): 2 s on 4 vCPUs (AMD EPYC).", "phonopy, phonon dispersion from given force constants (5 atoms): 2 s on 4 vCPUs (AMD EPYC).", "Together these used 35 vCPU-hours."]}}